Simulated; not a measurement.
{"formula": "Bi3O4Br", "space_group": "Pnna", "property": "relaxed structure and formation energy", "method": {"name": "r²SCAN", "program": "dft", "known_error": "On oxides and halides in our tests, it missed measured formation enthalpies by 0.07 eV per atom and volumes by 1% on average. Its competing phases and elements may have used any of our builds. Put on one zero, their energies agreed within 0.13 meV per atom in nine of ten, but about one magnetic run in fifty ended in another state."}, "notes": ["A learned potential took the relaxation's first steps, and DFT finished it. No distortion of lower symmetry was looked for, except any that an order of spins or orbitals brings, so the crystal may be unstable against one.", "The values with spin–orbit coupling rest on a further run, with no atom moved. All the others leave it out. In our tests on four compounds of Pb, formation energies lay 0.12 eV per atom below measured enthalpies on average without the coupling, and 0.03 below with it.", "The hull is built from a list of measured and predicted phases of these elements, in the same method. Most of those were relaxed by a learned potential and then loosely by DFT, which in a few left the potential's cell as it was.", "Without spin–orbit coupling, which lowers free atoms of Tl, Pb, Bi and Po, the cohesive energy is too high.", "A label such as Bi1 counts that element's sites, in the structure's order.", "The formation energy is relative to rhombohedral Bi, O₂ molecules and solid Br₂.", "With spin–orbit coupling a gap in r²SCAN is usually too narrow, so it needn't be nearer the real one than the gap without."], "caution": "Some of these results are doubtful; see the notes after them.", "values": {"formation_energy_eV_per_atom": -1.295, "energy_above_hull_meV_per_atom": 4, "cohesive_energy_eV_per_atom": 3.74, "band_gap_eV": 2.99, "gap_is_direct": false, "least_direct_gap_eV": 3.06, "density_g_per_cm3": 8.06, "volume_Å3_per_atom": 19.85, "magnetic_order": "none", "formation_energy_with_spin_orbit_eV_per_atom": -1.133, "band_gap_with_spin_orbit_eV": 2.73, "least_direct_gap_with_spin_orbit_eV": 2.78, "dimensions_of_bonding": 3, "is_polar": false, "nearest_neighbours_Å": {"Bi–O": 2.11, "Bi–Br": 3.34}, "neighbours": {"Bi1": "8 O (4 at 2.21 to 2.36 and 4 at 2.77 to 2.91 Å)", "Bi2": "3 O (2 at 2.11 and 1 at 2.13 Å), 4 Br at 3.34 to 3.77 Å and 3 Bi (2 at 3.71 and 1 at 3.78 Å) [1 more O at 3.38 Å]", "O1": "4 Bi (2 at 2.11 to 2.13 and 2 at 2.77 to 2.91 Å, the nearest two 122° apart)", "O2": "3 Bi (1 at 2.11, 1 at 2.21 and 1 at 2.36 Å)", "Br": "8 Bi at 3.34 to 3.77 Å"}, "shortest_distances_of_other_pairs_Å": {"Bi–Bi": 3.69}, "lowest_mixture_of_other_formulas": [{"formula": "Bi24O31Br10", "space_group": "P1", "share_of_atoms": 0.625, "formation_energy_eV_per_atom": -1.3, "structure_is_from": "the Materials Project"}, {"formula": "Bi5O7Br", "space_group": "Cmce", "share_of_atoms": 0.375, "formation_energy_eV_per_atom": -1.299, "structure_is_from": "the Materials Project"}], "energy_above_that_mixture_meV_per_atom": 4}, "measured": ["Measured at an unlisted temperature: a = 5.705 Å, b = 18.949 Å and c = 5.694 Å (Chemica Scripta 24, 125, 1984; COD 1529574). The relaxed volume is 3.2% larger. In the measured cell, the relaxed fractional coordinates put every atom within 0.12 Å of its measured place.", "Measured: volume 19.23 Å³/atom (diffraction)."], "structure": {"cell": {"a": 5.755, "b": 19.218, "c": 5.743}, "sites": [["Bi", "4c", 0.25, 0, 0.2012], ["Bi", "8e", 0.1979, 0.1412, 0.7039], ["O", "8e", 0.0222, 0.59, 0.961], ["O", "8e", 0.0769, 0.0629, 0.9306], ["Br", "4d", 0.2203, 0.25, 0.25]], "relaxed_in": "r²SCAN", "before_relaxation": {"source": "a measured one from the Crystallography Open Database", "space_group": "Pnna", "cell": {"a": 5.705, "b": 18.949, "c": 5.694}, "sites": [["Bi", "4c", 0.25, 0, 0.2058], ["Bi", "8e", 0.2017, 0.1426, 0.7068], ["O", "8e", 0.018, 0.5893, 0.9621], ["O", "8e", 0.091, 0.0604, 0.919], ["Br", "4d", 0.2199, 0.25, 0.25]]}}, "notes_on_the_results": {"notes": ["Through its 8 O, Bi1 shares edges with 8 Bi, and corners with 4 Bi. Through its 3 O and 4 Br, Bi2 shares faces with 3 Bi, edges with 8 Bi, and corners with 10 Bi.", "Another structure of this formula, one from the Materials Project in space group P4/mmm, lies 3 meV per atom above the crystal, which counts as a tie, and its volume is about 8% smaller.", "The relaxed crystal is itself among the listed phases, one from the Materials Project, and the Materials Project or the COD lists a sample in its space group.", "No moments survive from a start with parallel spins.", "The band gap is indirect, from the zone-boundary point k = (0, 0, 0.5) to Γ. The least direct gap lies at Γ. Here k is in the reciprocal axes of the conventional cell.", "Its band edges weren't searched for again with spin–orbit coupling, so its gap with that may be too wide.", "Without spin–orbit coupling, a wide gap in r²SCAN of an oxide of Bi is typically within about 10% of the measured edge of absorption."]}, "run_times": {"relaxation_and_ground_state": ["The learned potential PET-MAD, first guess at the structure, which DFT may not use (32 atoms): 14 s on 4 vCPUs (Intel Xeon).", "r²SCAN single point, 2 runs (32 atoms): 19 s (12 k-points) and 32 s (16 k-points, spin-polarised) on 4 vCPUs (AMD EPYC).", "r²SCAN relaxation, 2 runs (32 atoms): 16 s (80 k-points, 2 steps) and 23 s (16 k-points, 7 steps) on 16 vCPUs (AMD EPYC).", "r²SCAN single point with band energies, 3 runs (32 atoms, 16 k-points): from 12 s (bands at 15 k-points) to 21 s (bands at 48 k-points) on 16 vCPUs (AMD EPYC), summing to 45 s.", "r²SCAN+SOC single point with band energies (32 atoms, 12 k-points, bands at 14 k-points): 30 s on 16 vCPUs (AMD EPYC).", "Together these used 35 vCPU-minutes."]}}